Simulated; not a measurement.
{"formula": "AgCuTiS3", "space_group": "P2_1/m", "property": "large polarons", "method": {"name": "r²SCAN, by Fröhlich's model and Feynman's solution of it, from the band masses, the Born charges and the vibrations at Γ", "program": "dft", "known_error": "In our tests on six simple semiconductors and halides, the electrons' coupling lay within 20% of the value that follows from measurements in five (listed by Devreese, arXiv:cond-mat/0004497) and was half of it in CuCl (whose measured phonon we took from memory), and holes, edges of d or f bands and compounds of Pb, Bi or Po weren't tested."}, "notes": ["Masses are in electron masses, at the polar phonons' energy from each band edge, and α is the Fröhlich coupling. The model leaves out short-range forces, which can trap a carrier whatever its α.", "Here k is in the reciprocal vectors of the cell that is given.", "The remaining notes are on the crystal's structure and ground state.", "r²SCAN puts Cu's and Ag's filled d levels too high, so such a compound's gap is typically 0.6 to 1.1 eV too narrow, and can close."], "caution": "Some of these results are doubtful; see the notes after them.", "structure": {"cell": {"a": 7.037, "b": 3.552, "c": 9.198, "beta": 107.45}, "sites": [["Ag", "2e", 0.1257, 0.25, 0.129], ["Cu", "2e", 0.8728, 0.25, 0.4253], ["Ti", "2e", 0.352, 0.25, 0.8056], ["S", "2e", 0.0031, 0.25, 0.6892], ["S", "2e", 0.5411, 0.25, 0.326], ["S", "2e", 0.6933, 0.25, 1.0071]], "relaxed_in": "r²SCAN", "starting_structure": "a calculated one from the Alexandria database"}, "values": {"electron_frohlich_coupling": null, "electron_polaron_binding_meV": null, "electron_polaron_mass_m_e": null, "hole_frohlich_coupling": null, "hole_polaron_binding_meV": null, "hole_polaron_mass_m_e": null, "mean_longitudinal_polar_phonon_meV": null}, "ground_state": {"method": "r²SCAN", "program": "dft", "energy_above_hull_meV_per_atom": 40, "magnetic_order": "none"}, "notes_on_the_results": {"notes": ["A vibration at Γ is imaginary, at 27i cm⁻¹, so the crystal would distort. That vibration's kinetic energy is 65% Ag, 18% S and 10% Ti.", "ε∞ is 12.20. What follows is for the undistorted crystal, and leaves out any vibration that stays imaginary with the long wave's own field. By the others, 1/ε∞ − 1/ε₀, as a mean over directions, is 0.0473. The longitudinal polar modes that screen most lie between 18 and 46 meV. Of all this, only ε∞ counts as a value.", "Electrons, at the zone-boundary point k = (0.5, 0, −0.5): the conductivity mass is 1.6, and α uses ⟨√m⟩² = 2.3. Summed over the polar modes, α is 1.46, and with a mean phonon of 30 meV the length √(ħ/2mω) is 7.5 Å. The polaron is bound by 44.0 meV, and its mass is 2.6. With the band's anisotropy, the coupling is taken to add to the polaron's mass as α = 2.42 would in a round band. By direction and band, the masses run from about 0.68 to 18 or more, so one mass stands for them only roughly. Another valley at a point near k = (0, 0.2, 0.5), 0.15 eV further from the gap, is left out. None of these numbers for the electrons counts as a value, since the crystal would distort.", "Holes, at the zone-boundary point k = (0.5, 0, −0.5): the conductivity mass is 0.72, and α uses ⟨√m⟩² = 0.87. Summed over the polar modes, α is 0.93, and with a mean phonon of 29 meV the length √(ħ/2mω) is 12.2 Å. The polaron is bound by 27.6 meV, and its mass is 0.90. With the band's anisotropy, the coupling is taken to add to the polaron's mass as α = 1.25 would in a round band. By direction and band, the masses run from about 0.34 to 1.8 or more, so one mass stands for them only roughly. None of these numbers for the holes counts as a value, since the crystal would distort.", "With so narrow a calculated gap, ε∞ and a light band's mass can be far off, and the polarons' values with them."]}, "run_times": {"this_property": ["r²SCAN DFPT Γ-point phonons, permittivity and Born charges with their ground state (12 atoms, 168 k-points, further k-points of its own for the field's response): 3.2 min on 16 vCPUs (Intel Xeon).", "r²SCAN DFPT Γ-point phonons with their ground state (12 atoms, 700 k-points): 3.9 min on 16 vCPUs (Intel Xeon).", "r²SCAN single point with band energies (12 atoms, 120 k-points, bands at 105 k-points): 12 s on 16 vCPUs (Intel Xeon).", "r²SCAN single point with band energies, 3 runs (12 atoms, 120 k-points, bands at 15 k-points): 12 to 17 s each on 4 vCPUs (Intel Xeon), summing to 44 s.", "Together these used 2.0 vCPU-hours."]}}